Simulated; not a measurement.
{"material": "amorphous Ti₅₀Zr₅₀ oxide", "family": "amorphous high-κ oxides", "design": {"base": "Zr", "second": "Ti", "second_percent": 50, "third": null, "third_percent": 0, "fourth": null, "fourth_percent": 0, "nitrogen": 0}, "nominal_atomic_percent": {"O": 66.67, "Ti": 16.67, "Zr": 16.67}, "method": "One cell of this glass, which learned potentials quenched from the melt and DFT then relaxed. One cell's values scatter about the glass's. Springs kept the hot anions from pairing. So fast a quench leaves more disorder than a real glass has, and the composition may really crystallise or unmix. VASP then calculated the cells in r²SCAN+rVV10 at one k-point, without spin. A cell counts as relaxed if no force is over 0.15 eV/Å. A learned potential proposes how the ions follow a strain or a field, and directions in which it slides are pinned. That can leave one cell's modulus a fifth too high. The moduli are Voigt's averages, an upper bound. Neighbours are counted within 1.32 times the cation's usual distance to its three nearest anions, and their means are over the cations. The mean bond length averages each kind of bond's median. The formation energy is from the elements' crystals and molecules, whose runs had their own cutoff and k-meshes, with no correction. The electrons' responses are plain r²SCAN's. The spectrum is of independent electrons on a finer mesh, with the empty bands raised by HSE06's shift. Tauc's line is fitted where α is 30,000 to 200,000 per cm, and no gap is given where it ends well below the cells' lowest transitions. The index is at 633 nm, from ε∞ in a finite field, with that spectrum's dispersion.", "check_against_measurements": {"summary": "Against measurements on dense films and bulk glasses of oxides and oxynitrides, this method's mean error, and its root-mean-square error in a change, were: density 1% low and 5% (45 cases); Young's modulus 18% low and 21% (29 cases); index 1% high and 3% (34 cases); dielectric constant κ 3% low and 37% (76 cases); Tauc gap 13% low and 23% (31 cases, and 1 with no value). Over amorphous materials of all sorts, they were 1% high and 2% for 50 bond lengths, and 1% high and 13% for 53 coordination numbers. No formation energy or thermal conductivity was compared.", "properties": {"density": {"bar": "met", "least_change_taken_as_resolved": "12%"}, "Young's modulus": {"bar": "missed, with an error in a change of 21% (23% among films), against a bar of 11% and 64% for predicting no change", "least_change_taken_as_resolved": "26%"}, "refractive index": {"bar": "missed, with an error in a change of 4.1% among films, against a bar of 3.5% and 19% for predicting no change", "least_change_taken_as_resolved": "7%"}, "dielectric constant κ": {"bar": "missed, with an error in a change of 37% (45% among films), against a bar of 15% and 90% for predicting no change", "least_change_taken_as_resolved": "57%"}, "Tauc gap": {"bar": "missed, with an error in a change of 23%, against a bar of 9% and 39% for predicting no change", "least_change_taken_as_resolved": "26%"}, "mean bond length": {"bar": "missed, with an error in a change of 2.7% among films, against a bar of 2% and 22% for predicting no change", "least_change_taken_as_resolved": "4%"}, "mean coordination number": {"bar": "missed, with an error in a change of 13% (15% among films), against a bar of 10% and 69% for predicting no change", "least_change_taken_as_resolved": "17%"}}}, "known_limit": "In the comparison with measurements, five of nine films with much La or Zr had a calculated κ of 1.6 to 1.8 times the measured one, though two of LaLuO₃ had a third too little. So a rise in κ that comes from adding either may not be real.", "atoms_in_the_cell": {"O": 68, "Ti": 17, "Zr": 17}, "density_g_per_cm3": 4.697, "youngs_modulus_gpa": 107.819, "mean_coordination": 5.912, "mean_bond_length_angstrom": 2.036, "formation_energy_ev_per_atom": -3.475, "static_dielectric_constant": 26.245, "refractive_index": 2.281, "tauc_gap_ev": 4.286, "bulk_modulus_gpa": 110.454, "shear_modulus_gpa": 40.312, "electronic_dielectric_constant": 4.96, "hse06_gap_between_levels_at_gamma_ev": 4.328, "failures": [], "structure_from_the_learned_potential": {"cubic_cell_side_angstrom": 10.693, "positions_angstrom": {"O": [[8.686, 1.18, 7.19], [3.228, 1.364, 6.165], [6.867, 9.31, 0.981], [4.506, 9.791, 10.591], [3.773, 10.23, 7.961], [3.64, 4.059, 5.882], [1.103, 3.069, 5.819], [1.092, 2.985, 0.736], [2.161, 0.611, 10.029], [1.699, 5.937, 5.562], [8.997, 9.54, 5.486], [6.507, 9.386, 8.493], [4.273, 1.975, 9.984], [9.072, 1.404, 0.867], [9.876, 6.876, 2.373], [1.498, 8.016, 2.057], [8.986, 3.462, 6.166], [0.132, 8.512, 4.321], [10.636, 9.867, 10.434], [0.163, 1.578, 2.709], [4.049, 9.753, 2.314], [10.129, 9.487, 7.676], [1.929, 10.342, 4.514], [7.383, 5.966, 1.333], [6.594, 4.531, 6.219], [0.112, 4.559, 7.679], [7.585, 3.693, 2.701], [5.827, 2.65, 4.739], [6.753, 2.605, 0.104], [10.523, 6.147, 10.136], [8.443, 5.959, 7.808], [2.252, 5.163, 10.428], [2.707, 7.777, 4.212], [6.888, 9.417, 3.91], [6.851, 1.222, 2.413], [1.922, 10.681, 1.713], [4.992, 4.662, 8.52], [5.23, 2.099, 7.671], [9.079, 4.114, 10.381], [5.364, 7.449, 2.823], [8.909, 8.053, 10.503], [2.1, 3.336, 8.366], [5.188, 4.717, 3.08], [4.18, 1.742, 1.82], [8.123, 1.455, 4.606], [2.408, 2.593, 3.578], [1.849, 8.132, 9.803], [4.995, 6.366, 5.536], [4.72, 0.395, 4.319], [2.666, 5.935, 7.805], [6.462, 0.294, 6.198], [6.581, 6.469, 9.416], [9.825, 5.881, 4.886], [10.044, 3.9, 3.059], [1.678, 8.76, 6.8], [0.074, 0.845, 5.497], [10.321, 2.229, 9.3], [5.028, 4.544, 0.495], [4.647, 7.175, 0.444], [9.299, 9.747, 2.068], [1.679, 5.135, 2.645], [4.565, 8.885, 5.691], [8.233, 0.232, 9.526], [7.421, 3.037, 8.483], [1.267, 0.796, 7.715], [4.508, 7.454, 8.12], [7.594, 6.938, 3.977], [6.979, 7.876, 6.373]], "Ti": [[5.551, 5.912, 1.647], [8.489, 9.82, 0.306], [4.593, 0.026, 6.043], [5.62, 3.056, 9.246], [3.514, 0.464, 0.786], [2.421, 9.291, 3.104], [8.462, 2.303, 9.911], [5.157, 4.335, 4.977], [6.016, 7.847, 4.813], [6.529, 0.545, 4.07], [5.252, 8.7, 1.43], [9.495, 5.137, 6.542], [4.865, 9.112, 8.9], [0.207, 9.707, 5.772], [2.102, 4.484, 6.738], [1.124, 3.421, 2.569], [1.868, 1.533, 4.908]], "Zr": [[8.87, 2.098, 2.863], [8.374, 6.069, 10.102], [0.992, 6.627, 3.74], [8.13, 9.97, 7.382], [7.128, 2.416, 6.44], [3.811, 5.908, 9.625], [8.624, 5.429, 3.078], [8.869, 8.602, 3.627], [0.437, 0.996, 0.725], [0.328, 7.858, 0.417], [0.592, 4.247, 9.799], [3.138, 1.615, 8.32], [10.504, 2.169, 7.17], [3.088, 7.385, 6.288], [6.339, 6.213, 7.451], [5.745, 2.932, 1.865], [1.233, 9.701, 8.7]]}}, "structure_relaxed_by_dft": {"cubic_cell_side_angstrom": 10.687, "positions_angstrom": {"O": [[8.671, 1.151, 7.192], [3.183, 1.343, 6.145], [6.881, 9.282, 1.02], [4.515, 9.783, 10.589], [3.772, 10.214, 7.951], [3.665, 4.021, 5.918], [1.092, 3.065, 5.809], [1.109, 2.971, 0.721], [2.145, 0.602, 10.002], [1.726, 5.92, 5.549], [8.983, 9.561, 5.449], [6.521, 9.368, 8.507], [4.264, 1.929, 9.966], [9.098, 1.462, 0.896], [9.868, 6.903, 2.367], [1.509, 8.027, 2.063], [8.986, 3.47, 6.192], [0.118, 8.498, 4.328], [10.61, 9.869, 10.414], [0.213, 1.584, 2.744], [4.06, 9.763, 2.316], [10.1, 9.446, 7.649], [1.912, 10.34, 4.504], [7.369, 5.957, 1.346], [6.584, 4.51, 6.226], [0.131, 4.625, 7.667], [7.595, 3.692, 2.747], [5.825, 2.637, 4.709], [6.725, 2.617, 0.113], [10.508, 6.135, 10.184], [8.424, 5.945, 7.824], [2.26, 5.147, 10.393], [2.706, 7.79, 4.218], [6.872, 9.407, 3.902], [6.883, 1.22, 2.414], [1.941, 10.682, 1.701], [5.0, 4.624, 8.518], [5.214, 2.07, 7.63], [9.064, 4.112, 10.39], [5.34, 7.448, 2.851], [8.889, 8.05, 10.493], [2.055, 3.303, 8.344], [5.182, 4.71, 3.096], [4.197, 1.742, 1.816], [8.107, 1.465, 4.624], [2.44, 2.633, 3.568], [1.829, 8.119, 9.808], [4.998, 6.364, 5.541], [4.709, 0.407, 4.296], [2.701, 5.907, 7.798], [6.438, 0.281, 6.182], [6.539, 6.454, 9.43], [9.841, 5.857, 4.869], [10.063, 3.911, 3.013], [1.675, 8.748, 6.79], [0.045, 0.854, 5.472], [10.291, 2.245, 9.271], [5.003, 4.562, 0.53], [4.632, 7.18, 0.476], [9.327, 9.773, 2.05], [1.693, 5.165, 2.609], [4.574, 8.882, 5.68], [8.198, 0.281, 9.57], [7.405, 3.003, 8.48], [1.238, 0.76, 7.68], [4.514, 7.45, 8.116], [7.6, 6.941, 3.983], [6.987, 7.88, 6.381]], "Ti": [[5.538, 5.917, 1.674], [8.483, 9.825, 0.301], [4.567, 0.035, 6.016], [5.61, 3.012, 9.209], [3.532, 0.487, 0.753], [2.433, 9.302, 3.088], [8.44, 2.295, 9.933], [5.157, 4.319, 4.986], [6.018, 7.839, 4.8], [6.522, 0.55, 4.06], [5.25, 8.7, 1.443], [9.494, 5.154, 6.545], [4.867, 9.107, 8.895], [0.211, 9.715, 5.764], [2.114, 4.492, 6.731], [1.162, 3.449, 2.539], [1.837, 1.547, 4.861]], "Zr": [[8.908, 2.101, 2.9], [8.352, 6.061, 10.105], [1.004, 6.641, 3.74], [8.107, 9.923, 7.323], [7.132, 2.401, 6.431], [3.845, 5.887, 9.648], [8.632, 5.427, 3.073], [8.864, 8.608, 3.599], [0.448, 0.989, 0.732], [0.309, 7.854, 0.437], [0.584, 4.247, 9.787], [3.107, 1.597, 8.293], [10.484, 2.16, 7.164], [3.097, 7.385, 6.288], [6.336, 6.211, 7.454], [5.759, 2.942, 1.896], [1.211, 9.675, 8.692]]}}, "run_times": ["melt and quench on the learned potential PET-MAD-S 1.6, 6 runs (102 atoms): 3,367 to 4,287 s each on 4 vCPUs (Intel Xeon).", "r²SCAN+rVV10 relaxation in VASP, 6 runs (102 atoms): 402 to 1,839 s each on 16 vCPUs (AMD EPYC, Intel Xeon).", "r²SCAN response to a field in VASP, 4 runs (102 atoms): 1,208 to 2,189 s each on 16 vCPUs (AMD EPYC, Intel Xeon).", "r²SCAN+rVV10 force constants in VASP, 4 runs (102 atoms): 797 to 1,094 s each on 16 vCPUs (AMD EPYC, Intel Xeon).", "r²SCAN+rVV10 elastic constants in VASP, 6 runs (102 atoms): 979 to 1,944 s each on 16 vCPUs (AMD EPYC, Intel Xeon).", "HSE06 levels in VASP, 4 runs (102 atoms): 233 to 377 s each on 16 vCPUs (AMD EPYC, Intel Xeon).", "r²SCAN optical spectrum in VASP, 4 runs (102 atoms): 626 to 761 s each on 16 vCPUs (AMD EPYC, Intel Xeon)."]}